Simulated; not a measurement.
{"formula": "CsV3[BP2O8(OH)2]2·2H2O", "space_group": "C2/m", "property": "refractive index and optical absorption", "method": {"name": "r²SCAN+U by independent particles, moved to HSE06's gap, without excitons, local fields, phonons or spin–orbit coupling", "program": "dft", "known_error": "We have no test on magnets, and in our tests on 54 other crystals with direct gaps over 1.2 eV, it missed the refractive index measured below the gap by 3% on average."}, "notes": ["The onsets share the error of HSE06's gap. In our tests on seven magnetic oxides of Ti or V, HSE06's gap was 0.9 to 2.2 eV wider than the measured one.", "Coordinates of k are in the reciprocal axes of the conventional cell.", "The remaining notes are on the crystal's structure and ground state.", "In our tests on oxides, the gap in r²SCAN with a U missed measured ones by 0.5 eV on average, and was about as often too wide as too narrow.", "r²SCAN+U can choose the wrong magnetic order, or give one to a crystal that really has none."], "caution": "Some of these results are doubtful; see the notes after them.", "values": {"refractive_index_at_long_wavelengths": 1.66, "electronic_permittivity": 2.75, "refractive_index_at_589_nm": 1.68, "refractive_index_at_589_nm_by_polarisation": {"nearly perpendicular to the bc plane": 1.66, "at 10° from c": 1.67, "along b": 1.7}, "birefringence_at_long_wavelengths": 0.036, "birefringence_at_589_nm": 0.042, "abbe_number": 40, "onset_of_direct_absorption_at_1_per_μm_eV": 2.97, "onset_above_band_gap_eV": 0.02, "onset_of_direct_absorption_at_10_per_μm_eV": 5.53, "direct_absorption_at_589_nm_per_μm": 0, "efficiency_of_an_ideal_solar_cell_0.5_μm_thick_by_direct_absorption_percent": 2.2}, "structure": {"cell": {"a": 9.56, "b": 18.523, "c": 5.04, "beta": 110.51}, "sites": [["Cs", "2a", 0, 0, 0], ["V", "2d", 0, 0.5, 0.5], ["V", "4e", 0.25, 0.25, 0], ["H", "8j", 0.0281, 0.248, 0.2559], ["H", "8j", 0.1389, 0.459, 0.0315], ["B", "4h", 0, 0.1652, 0.5], ["P", "8j", 0.2143, 0.3605, 0.4793], ["O", "4i", 0.3492, 0, 0.0817], ["O", "8j", 0.0509, 0.2117, 0.7528], ["O", "8j", 0.117, 0.4275, 0.3742], ["O", "8j", 0.1238, 0.1174, 0.5049], ["O", "8j", 0.16, 0.2992, 0.2645], ["O", "8j", 0.2162, 0.3398, 0.7729]], "relaxed_in": "r²SCAN+U (U = 1 eV on V)", "starting_structure": "a calculated one from the Materials Project"}, "ground_state": {"method": "r²SCAN+U", "program": "dft", "energy_above_hull_meV_per_atom": 0, "magnetic_order": "ferromagnetic", "kind_of_order_is_decided_in_this_method": false}, "notes_on_the_results": {"notes": ["Every transition is moved up by 1.62 eV, which makes the least direct gap 2.97 eV, as in HSE06. That is also its band gap, to within 0.02 eV.", "The transition across r²SCAN+U's least direct gap, at the zone-boundary point k = (0, 1, 0.5), is forbidden or nearly so: its Kane energy 2|p|²/m is under 0.01 eV. No transition at that point up to 3.0 eV higher has a mean Kane energy of 1 eV.", "Some polarisation reaches 1 per μm at 2.97 eV, and each has done so by 3.79 eV. But they don't all reach it at once until 5.07 eV.", "Up to 10 eV, the mean ε₂, smoothed, has peaks of 0.79 at 5.6 eV, 0.76 at 6.9 eV, 1.6 at 8.7 eV and 1.4 at 9.3 eV.", "Sunlight (AM1.5G) offers 2.1 mA/cm² above the band gap of 2.96 eV, of which a film 500 nm thick on a mirror, with no reflection at its front, absorbs 0.9. With only the radiative loss of a perfect absorber with that gap, a film's efficiency would be 2.2%. That is as uncertain as the absorption near the edge.", "The shift exceeds the gap that it corrects, so the strength of the absorption near the edge is uncertain. Where that absorption is strong, the index is uncertain too, even at long wavelengths. In a magnet one shift for all transitions is crude, and those within an ion's own shell, which colour many such crystals, are missing.", "The remaining notes are on the crystal's structure and ground state.", "The magnetic order is undecided, since the lowest states are too close to rank with confidence.", "The gap depends on the order: in r²SCAN+U and on the same k-points, another state, with opposed spins and no net moment, has a gap that is 0.14 eV wider."]}, "run_times": {"this_property": ["HSE06 single point with band energies (40 atoms, 20 k-points, bands at 3 k-points, spin-polarised): 2.4 min on 16 vCPUs (AMD EPYC).", "r²SCAN+U single point with independent-particle optics, 2 runs (40 atoms, 108 k-points, spin-polarised): 1.8 min (1 k-point for the optics, 64 empty bands) and 27 min (115 empty bands) on 16 vCPUs (AMD EPYC).", "Together these used 8.2 vCPU-hours."]}}